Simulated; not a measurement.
{"formula": "SrV2O6", "space_group": "Pnma", "property": "band gap", "method": {"name": "HSE06, without phonons or spin–orbit coupling, but for the values that name the coupling", "program": "dft", "known_error": "In our tests on 35 oxides of early transition metals to which it gave over 4 eV, HSE06's gap was always wider than the measured one, mostly an edge of absorption, by 1.0 eV on average."}, "notes": ["HSE06's band edges were sought on its k-mesh, at points where the ground state's bands lie at or near their edges, and where its own levels pointed to a narrower gap. So a place that symmetry doesn't fix is usually taken from those bands, and is only rough.", "Coordinates of k are in the reciprocal axes of the conventional cell."], "values": {"band_gap_eV": 4.33, "gap_type": "indirect, but nearly direct", "valence_top_at": "near k = (0, 0.28, 0)", "conduction_bottom_at": "near k = (0, 0.43, 0)", "least_direct_gap_eV": 4.35, "least_direct_gap_at": "near k = (0, 0.43, 0)", "band_gap_with_spin_orbit_eV": 4.32}, "structure": {"cell": {"a": 9.689, "b": 3.646, "c": 12.715}, "sites": [["Sr", "4c", 0.1338, 0.25, 0.1175], ["V", "4c", 0.0025, 0.25, 0.6324], ["V", "4c", 0.2427, 0.25, 0.4067], ["O", "4c", 0.0336, 0.25, 0.404], ["O", "4c", 0.1711, 0.25, 0.608], ["O", "4c", 0.2817, 0.25, 0.2842], ["O", "4c", 0.3078, 0.25, 0.9307], ["O", "4c", 0.3927, 0.25, 0.4751], ["O", "4c", 0.4744, 0.25, 0.7401]], "relaxed_in": "r²SCAN", "starting_structure": "a measured one from the Crystallography Open Database"}, "ground_state": {"method": "r²SCAN", "program": "dft", "energy_above_hull_meV_per_atom": 0, "band_gap_eV": 3.09, "magnetic_order": "none"}, "notes_on_the_results": {"notes": ["At their nearest, the two edges' k-points lie 0.25 Å⁻¹ apart.", "The gap with spin–orbit coupling is HSE06's, less the 0.01 eV that the coupling takes from the gap in r²SCAN on this structure."]}, "run_times": {"this_property": ["HSE06 single point with band energies (36 atoms, 12 k-points, bands at 5 k-points): 1.9 min on 16 vCPUs (AMD EPYC).", "r²SCAN+SOC single point with band energies (36 atoms, 20 k-points, with a search for the band edges): 37 min on 16 vCPUs (Intel Xeon).", "Together these used 10 vCPU-hours.", "Of these, the runs added for a study of the band edges with spin–orbit coupling used 9.9 vCPU-hours."]}}